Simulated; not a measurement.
{"formula": "Ba4SnAs4", "space_group": "P4_2/nmc", "property": "large polarons", "method": {"name": "r²SCAN+rVV10, by Fröhlich's model and Feynman's solution of it, from the band masses, the Born charges and the vibrations at Γ, with the response to a field in r²SCAN", "program": "dft", "known_error": "In our tests on six simple semiconductors and halides, the electrons' coupling lay within 20% of the value that follows from measurements in five (listed by Devreese, arXiv:cond-mat/0004497) and was half of it in CuCl (whose measured phonon we took from memory), and holes, edges of d or f bands and compounds of Pb, Bi or Po weren't tested."}, "notes": ["Spin–orbit coupling is left out. Where an edge is made of the levels of Sn or As, other than s levels, it can change that carrier's mass severalfold, and the other values change with the mass.", "Masses are in electron masses, at the polar phonons' energy from each band edge, and α is the Fröhlich coupling. The model leaves out short-range forces, which can trap a carrier whatever its α."], "caution": "Some of these results are doubtful; see the notes after them.", "structure": {"origin_choice": 2, "cell": {"a": 9.484, "c": 7.001}, "sites": [["Ba", "8g", 0.25, 0.0196, 0.571], ["Sn", "2a", 0.75, 0.25, 0.75], ["As", "8g", 0.25, 0.5197, 0.041]], "relaxed_in": "r²SCAN+rVV10", "starting_structure": "a calculated one from the Alexandria database"}, "values": {"electron_frohlich_coupling": 1.89, "electron_polaron_binding_meV": 36, "electron_polaron_mass_m_e": null, "hole_frohlich_coupling": 1.68, "hole_polaron_binding_meV": 32, "hole_polaron_mass_m_e": 1.2, "mean_longitudinal_polar_phonon_meV": 19}, "ground_state": {"method": "r²SCAN+rVV10", "program": "dft", "energy_above_hull_meV_per_atom": 24, "magnetic_order": "none"}, "notes_on_the_results": {"notes": ["ε∞ is 8.60 and ε₀ is 19.3, and 1/ε∞ − 1/ε₀, as a mean over directions, is 0.0644. The longitudinal polar modes that screen most lie between 16 and 28 meV.", "Electrons, at Γ: the conductivity mass is 0.75, and α uses ⟨√m⟩² = 1.1. Summed over the polar modes, α is 1.89, and with a mean phonon of 19 meV the length √(ħ/2mω) is 13.4 Å. The polaron is bound by 36.5 meV, and its mass is 1.2. With the band's anisotropy, the coupling adds to the polaron's mass, to first order, as α = 2.45 would in a round band. By direction and band, the masses run from about 0.57 to 6.7 or more, so one mass stands for them only roughly. The conductivity mass and the polaron's mass are unsure, since they depend on how the band is interpolated and averaged between the calculated directions. The band is no ellipsoid, and by a rough estimate its warping could change the polaron's mass by over a fifth. So the polaron's mass counts as no value.", "Holes, at Γ: the conductivity mass is 0.82, and α uses ⟨√m⟩² = 0.89, over 2 bands. Summed over the polar modes, α is 1.68, and with a mean phonon of 19 meV the length √(ħ/2mω) is 15.1 Å. The polaron is bound by 32.2 meV, and its mass is 1.2. With the band's anisotropy, the coupling adds to the polaron's mass, to first order, as α = 2.05 would in a round band. The bands' mixing, which is left out, would make the polaron heavier. By direction and band, the masses run from about 0.28 to 4.8 or more, so one mass stands for them only roughly. Another valley at M, 0.12 eV further from the gap, is left out.", "Each band within 0.12 eV of an edge is calculated out to 0.4 Å⁻¹ from it, and interpolated smoothly between the calculated directions. The conductivity mass is from the carriers' mean squared speed in those bands, by Boltzmann's weights. Their kT is set to two fifths of the phonons' energy, so that a parabolic band's current would be carried at that energy.", "For the coupling and the range of masses, a band is taken as a parabola in each direction, which understates α and the polaron's mass where it flattens further out. Where it doesn't reach the phonons' energy, the parabola is fitted where it comes nearest to that, and is rough. In the coupling, a split-off band counts by its Boltzmann factor at 300 K, or is left out if it's over 0.04 eV away and flat in some direction. A polaron's mass is the conductivity mass times the factor that Feynman's whole solution gives for the ellipsoid that best fits its band.", "With so narrow a calculated gap, ε∞ and a light band's mass can be far off, and the polarons' values with them.", "The remaining notes are on the crystal's structure and ground state.", "The crystal lies 24 meV per atom above another structure of this formula, one built by analogy with a form of Ba₄GeAs₄, in space group P-43n.", "In r²SCAN+rVV10, a gap as narrow as this crystal's is often half the real one, or less."]}, "run_times": {"this_property": ["r²SCAN+rVV10 finite-difference Γ-point phonons with their ground state (18 atoms, 72 k-points): 2.0 min on 16 vCPUs (AMD EPYC).", "r²SCAN DFPT permittivity and Born charges with their ground state (18 atoms, 72 k-points, further k-points of its own for the field's response): 2.2 min on 16 vCPUs (Intel Xeon).", "r²SCAN+rVV10 single point with band energies (18 atoms, 54 k-points, bands at 49 k-points): 26 s on 16 vCPUs (Intel Xeon).", "r²SCAN+rVV10 single point with band energies, 3 runs (18 atoms, 54 k-points, bands at 3 k-points): 24 to 26 s each on 4 vCPUs (Intel Xeon), summing to 75 s.", "Together these used 79 vCPU-minutes."]}}